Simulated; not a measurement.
{"formula": "AgAlSiO4", "space_group": "R3c", "property": "electric field gradients and quadrupole couplings", "method": {"name": "r²SCAN", "program": "dft", "known_error": "In our tests on 74 crystals, 83 quadrupole couplings of various elements lay typically 10% from the measured ones, and within 25% four times in five, though small ones can be far off."}, "notes": ["The gradients are for atoms at rest. Vzz is the tensor's principal value of largest size. A coupling is the size of eQVzz/h, for the isotope's tabulated quadrupole moment Q (Stone, IAEA, INDC(NDS)-0833, 2021). A site's number counts its element's sites in the structure's order.", "The remaining notes are on the crystal's structure and ground state.", "r²SCAN puts Cu's and Ag's filled d levels too high, so such a compound's gap is typically 0.8 to 1.5 eV too narrow, and can close."], "caution": "Some of these results are doubtful; see the notes after them.", "values": {"sites": {"Ag": {"Vzz_1e21_V_per_m2": 17.9, "asymmetry": 0.01}, "Al": {"Vzz_1e21_V_per_m2": -1.23, "asymmetry": 0.02, "Vzz_axis": "at right angles to c", "isotope": "27Al", "quadrupole_coupling_size_MHz": 4.34, "highest_NQR_line_MHz": 1.3}, "Si": {"Vzz_1e21_V_per_m2": -1.29, "asymmetry": 0.29}, "O1": {"Vzz_1e21_V_per_m2": 5.56, "asymmetry": 0.91, "isotope": "17O", "quadrupole_coupling_size_MHz": 3.44, "highest_NQR_line_MHz": 0.924}, "O2": {"Vzz_1e21_V_per_m2": 5.62, "asymmetry": 0.9, "isotope": "17O", "quadrupole_coupling_size_MHz": 3.48, "highest_NQR_line_MHz": 0.935}, "O3": {"Vzz_1e21_V_per_m2": 6.72, "asymmetry": 0.07, "isotope": "17O", "quadrupole_coupling_size_MHz": 4.16, "highest_NQR_line_MHz": 1.25}, "O4": {"Vzz_1e21_V_per_m2": -5.79, "asymmetry": 0.98, "isotope": "17O", "quadrupole_coupling_size_MHz": 3.58, "highest_NQR_line_MHz": 0.951}}}, "structure": {"cell": {"a": 12.929, "c": 15.785}, "sites": [["Ag", "18b", 0.0084, 0.5029, 0], ["Al", "18b", -0.0002, 0.2461, 0.0012], ["Si", "18b", 0.0008, 0.2505, 0.5011], ["O", "18b", 0.0345, 0.361, 0.5665], ["O", "18b", 0.0354, 0.3632, 0.073], ["O", "18b", 0.099, 0.2098, 0.5006], ["O", "18b", 0.1922, 0.3965, 0.1966]], "relaxed_in": "r²SCAN", "starting_structure": "a calculated one from the Materials Project"}, "ground_state": {"method": "r²SCAN", "program": "dft", "energy_above_hull_meV_per_atom": 68, "magnetic_order": "none"}, "notes_on_the_results": {"notes": ["Among the atoms of Al, Vzz lies along 6 different directions.", "By Löwdin's projections, Al's p orbital along the axis of Vzz holds 0.39 electrons, and the two across it 0.39 each on average. These counts move charge from anions to cations, so they compare only between sites with like neighbours, and to about 0.03 electron. In our tests an imbalance of under 0.2 electron followed the gradient poorly.", "Where the asymmetry is near 1, Vzz's sign and axis say little."]}, "run_times": {"this_property": ["r²SCAN single point with electric field gradients (42 atoms, 54 k-points): 26 s on 16 vCPUs (Intel Xeon).", "r²SCAN single point (42 atoms, 54 k-points): 45 s on 16 vCPUs (Intel Xeon).", "Together these used 19 vCPU-minutes."]}}